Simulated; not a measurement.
{"material": "amorphous SiO₂/largely crystalline HfO₂ with an oxide layer of 75% W and 25% Pb", "family": "dipole layers between amorphous silica and largely crystalline hafnia", "design": {"dopant": "Pb", "codopant": "W", "share": 75}, "added_cations_1e14_per_cm2": {"Pb": 1.81, "W": 5.44}, "method": "Learned potentials made this structure. NEP89 quenched the two films, and PET-MAD relaxed them, and then, with every mass set to 25 u, melted the middle of the stack at 5000 K, held it at 3200 K for 4.5 ps, cooled it to 1400 K in 9 ps and then to 100 K, and relaxed it. r²SCAN at 500 eV (PAW, Γ point, dipole correction) then relaxed it for up to 12 steps, towards 0.12 eV/Å. Atoms tagged 0 stayed where the potentials put them, and those tagged 2 moved as one body. The undoped stacks' and crystalline oxides' values were calculated beforehand in the DFT code, with the same PAW files. A threshold shift is the vacuum step of a blank, which is the same stack with a layer of HfO₂, less this stack's.", "check_against_measurements": "This method missed its check: for six elements, differences between mean shifts were 0.32 V off, where 0.25 was allowed and predicting no change gives 0.44. That supports a large change's direction, and not its size. The other quantities are unchecked. No measured shift was compared for Pb. No measured shift was compared for W.", "limits": "There is no silicon channel, gate metal or fixed charge, and the layer was put at the interface by hand. The potentials have no explicit long-range electrostatics. PET-MAD's energies favour large dipoles more than r²SCAN's do, so it probably exaggerates differences between layers. The slab's free faces can set its gap. The melt's height is fixed by an assumed volume for each oxide, which the added thickness mostly repeats.", "note": "This is one small glass. Its step scatters from glass to glass by 0.6 to 1.2 V, depending on the layer, so only the mean of many is a prediction. A state's shares are as the DFT code divides it among the atoms, and another division would give other shares.", "zero_of_the_shifts": "The blank only adds HfO₂ to HfO₂, which should shift nothing, yet its vacuum step lies 0.26 ± 0.05 V from that of the stack with no layer, for an unknown cause. So the zero of these shifts is unsure by about that much, and those from the blank were mostly more negative than the measured ones.", "threshold_shift_of_all_cells_V": {"mean": -0.523, "standard_error": 0.065, "cells": 128, "mean_from_the_stack_with_no_layer": -0.258}, "r2SCAN": {"vacuum_step_hafnia_less_silica_eV": -0.892, "slab_gap_eV": 2.744, "highest_filled_state_shares": {"Si": 0.0, "O": 0.94, "Hf": 0.05, "Pb": 0.0, "W": 0.01}, "lowest_empty_state_shares": {"Si": 0.0, "O": 0.36, "Hf": 0.06, "Pb": 0.01, "W": 0.57}, "threshold_shift_V": -0.949, "largest_force_left_eV_per_angstrom": 0.046, "dopants": {"Pb": {"effective_coordination_number": 3.8, "oxygen_bond_angstrom": 2.451, "share_of_its_oxygens_on_Si": 0.38, "share_of_its_oxygens_on_Hf": 0.38}, "W": {"effective_coordination_number": 4.63, "oxygen_bond_angstrom": 1.834, "share_of_its_oxygens_on_Si": 0.04, "share_of_its_oxygens_on_Hf": 0.63}}, "Si_O_Si_bridges": 47, "oxygens_on_one_Si": 2, "O_O_bonds": 0}, "structure_from_the_learned_potentials": {"cell_angstrom": [10.5, 10.5, 31.0], "elements": "Si O O O O Si Si O O O Si O Si O O Si Si O Si Si O O O O O O O Si O O Si O O O O O O O Si O Si Si O O Si O Si O O O O Si O O O O Si O O O Si O O Si O O Si O O Si Si Si O O O O Hf O O Hf Hf O O O O O Hf O O O O O Hf O O O Hf O O O O O O Hf O O Hf Hf Hf O O O O O Hf O O Hf Hf Hf O O Hf O O Hf O O O O Hf Hf O O Hf O Hf O Hf Hf O Hf Hf O O Pb O O O W W O O O O Pb W W O O O O O O O O O W O W O O", "tags": "1111101001001000110101010100110100111100100110101001001000011110010110111121112112111211121211222122111121221212211111122222212121221122221222221111111111111111111111111111", "positions_angstrom": [[9.606, 5.285, 13.643], [6.824, 7.628, 12.408], [1.896, 8.679, 11.692], [8.683, 9.352, 12.952], [6.655, 4.737, 11.12], [1.683, 9.349, 6.141], [9.25, 6.71, 9.84], [3.358, 4.165, 8.737], [4.925, 0.256, 5.899], [8.806, 7.913, 10.815], [9.61, 0.079, 6.325], [5.833, 0.377, 8.365], [3.489, 2.092, 11.767], [0.012, 7.313, 9.017], [5.95, 8.423, 5.569], [5.747, 9.278, 8.635], [8.091, 1.764, 10.155], [9.378, 4.886, 15.199], [7.364, 8.308, 6.413], [6.297, 1.156, 12.19], [2.105, 6.207, 7.984], [8.328, 4.518, 12.983], [8.967, 1.576, 6.147], [7.821, 1.235, 12.874], [4.511, 8.769, 7.69], [5.677, 8.85, 10.18], [7.072, 8.589, 7.997], [4.584, 9.181, 6.096], [8.847, 0.406, 10.637], [2.697, 0.718, 12.132], [1.116, 0.447, 8.446], [4.967, 2.077, 12.531], [8.209, 4.13, 6.838], [3.106, 8.949, 5.418], [9.319, 6.857, 13.307], [2.51, 6.156, 12.517], [6.556, 1.568, 10.639], [5.832, 10.126, 12.423], [8.014, 2.541, 7.069], [8.266, 6.064, 8.738], [8.459, 7.875, 12.404], [0.682, 6.831, 7.613], [0.907, 7.991, 6.534], [0.179, 0.301, 12.408], [5.688, 8.662, 11.793], [1.533, 2.036, 8.431], [9.046, 0.254, 12.258], [8.243, 2.182, 8.641], [1.6, 4.904, 10.436], [2.145, 10.183, 7.453], [6.48, 2.259, 6.662], [1.493, 10.278, 11.564], [10.131, 0.107, 7.883], [10.202, 5.732, 6.957], [3.84, 9.432, 18.235], [7.892, 6.78, 6.244], [8.597, 5.654, 7.188], [3.987, 2.076, 7.471], [8.492, 9.428, 6.006], [9.375, 5.454, 10.846], [1.786, 4.765, 12.063], [3.337, 6.756, 10.143], [8.792, 2.986, 10.932], [5.31, 1.259, 7.103], [0.48, 10.253, 5.447], [3.572, 2.071, 10.144], [3.064, 2.584, 8.669], [1.256, 10.469, 9.976], [4.336, 7.938, 12.25], [2.675, 5.5, 9.304], [2.95, 7.427, 11.608], [8.202, 4.422, 11.348], [2.014, 0.358, 19.868], [6.603, 3.69, 15.008], [2.049, 9.347, 23.768], [6.847, 9.027, 17.918], [7.311, 9.996, 19.873], [0.26, 5.453, 21.973], [9.047, 9.347, 23.767], [3.858, 9.396, 20.353], [1.847, 6.877, 21.48], [3.799, 9.021, 25.581], [9.013, 3.639, 19.891], [2.414, 2.983, 19.754], [9.056, 6.971, 17.321], [2.045, 1.374, 23.567], [7.136, 4.363, 20.039], [7.71, 6.357, 19.728], [7.286, 5.576, 21.912], [5.548, 4.096, 23.767], [3.782, 2.804, 21.729], [9.049, 4.099, 23.77], [5.508, 6.814, 21.485], [3.778, 7.806, 21.728], [3.798, 1.328, 25.521], [0.297, 6.58, 25.531], [3.8, 10.46, 24.05], [0.326, 0.314, 21.932], [7.298, 6.579, 25.526], [2.049, 4.099, 23.765], [5.22, 5.545, 19.959], [7.317, 0.311, 21.787], [3.75, 0.218, 21.931], [5.578, 1.659, 21.462], [0.301, 3.769, 25.58], [0.354, 8.689, 18.308], [5.548, 7.875, 25.157], [0.297, 10.462, 24.051], [7.209, 6.917, 17.873], [7.297, 3.769, 25.582], [3.932, 5.272, 21.951], [0.297, 9.023, 25.58], [9.046, 1.375, 23.57], [8.607, 2.916, 16.784], [0.489, 4.331, 19.607], [7.096, 6.17, 15.859], [10.441, 6.369, 19.771], [9.152, 1.899, 21.474], [9.188, 6.772, 21.292], [9.047, 7.875, 25.157], [9.049, 6.626, 23.573], [3.8, 6.579, 25.529], [5.548, 2.624, 25.156], [5.546, 1.374, 23.57], [0.298, 1.329, 25.523], [2.004, 1.615, 21.459], [7.296, 9.02, 25.581], [2.32, 5.371, 20.126], [5.546, 6.622, 23.573], [0.223, 8.076, 21.833], [9.048, 2.624, 25.156], [2.047, 7.876, 25.161], [7.29, 2.838, 21.536], [5.206, 0.812, 16.656], [0.298, 5.214, 24.058], [5.549, 9.346, 23.765], [3.799, 5.213, 24.055], [7.299, 1.328, 25.528], [0.272, 9.418, 20.246], [7.299, 5.211, 24.055], [2.047, 6.626, 23.576], [2.048, 2.624, 25.153], [7.299, 10.462, 24.053], [3.798, 3.77, 25.581], [0.413, 2.849, 21.399], [2.33, 1.468, 17.924], [3.811, 4.352, 18.24], [0.472, 4.684, 13.008], [5.87, 8.486, 20.458], [5.219, 9.637, 17.058], [7.73, 4.476, 16.059], [0.291, 2.439, 18.409], [8.766, 8.654, 20.396], [0.72, 7.29, 15.838], [5.395, 3.146, 19.934], [5.71, 5.178, 13.131], [3.824, 4.192, 20.356], [0.386, 7.02, 17.489], [3.696, 5.485, 15.584], [2.429, 6.929, 17.801], [4.921, 8.812, 15.583], [7.124, 4.696, 17.884], [2.747, 3.456, 12.304], [7.465, 1.192, 18.608], [0.589, 5.109, 17.755], [5.369, 0.391, 19.952], [9.408, 0.639, 19.851], [3.749, 5.879, 17.258], [5.17, 6.92, 17.6], [9.145, 1.62, 17.965], [9.642, 0.346, 16.957], [2.062, 8.409, 20.189]]}, "structure_after_r2SCAN": {"cell_angstrom": [10.5, 10.5, 31.0], "elements": "Si O O O O Si Si O O O Si O Si O O Si Si O Si Si O O O O O O O Si O O Si O O O O O O O Si O Si Si O O Si O Si O O O O Si O O O O Si O O O Si O O Si O O Si O O Si Si Si O O O O Hf O O Hf Hf O O O O O Hf O O O O O Hf O O O Hf O O O O O O Hf O O Hf Hf Hf O O O O O Hf O O Hf Hf Hf O O Hf O O Hf O O O O Hf Hf O O Hf O Hf O Hf Hf O Hf Hf O O Pb O O O W W O O O O Pb W W O O O O O O O O O W O W O O", "tags": "1111101001001000110101010100110100111100100110101001001000011110010110111121112112111211121211222122111121221212211111122222212121221122221222221111111111111111111111111111", "positions_angstrom": [[9.698, 5.264, 13.607], [6.86, 7.61, 12.405], [1.928, 8.666, 11.672], [8.725, 9.331, 12.96], [6.696, 4.667, 11.155], [1.683, 9.349, 6.141], [9.255, 6.698, 9.84], [3.358, 4.165, 8.737], [4.925, 0.256, 5.899], [8.829, 7.898, 10.82], [9.61, 0.079, 6.325], [5.833, 0.377, 8.365], [3.535, 2.07, 11.747], [0.012, 7.313, 9.017], [5.95, 8.423, 5.569], [5.747, 9.278, 8.635], [8.127, 1.748, 10.155], [9.614, 4.835, 15.153], [7.364, 8.308, 6.413], [6.338, 1.133, 12.183], [2.105, 6.207, 7.984], [8.403, 4.492, 12.985], [8.967, 1.576, 6.147], [7.858, 1.214, 12.868], [4.511, 8.769, 7.69], [5.686, 8.83, 10.174], [7.072, 8.589, 7.997], [4.584, 9.181, 6.096], [8.864, 0.374, 10.63], [2.727, 0.706, 12.116], [1.116, 0.447, 8.446], [5.003, 2.047, 12.525], [8.209, 4.13, 6.838], [3.106, 8.949, 5.418], [9.371, 6.833, 13.289], [2.555, 6.137, 12.508], [6.593, 1.562, 10.639], [5.876, 10.105, 12.398], [8.014, 2.541, 7.069], [8.266, 6.064, 8.738], [8.489, 7.857, 12.409], [0.682, 6.831, 7.613], [0.907, 7.991, 6.534], [0.209, 0.282, 12.392], [5.722, 8.634, 11.788], [1.533, 2.036, 8.431], [9.077, 0.23, 12.252], [8.243, 2.182, 8.641], [1.606, 4.903, 10.421], [2.145, 10.183, 7.453], [6.48, 2.259, 6.662], [1.522, 10.262, 11.554], [10.131, 0.107, 7.883], [10.202, 5.732, 6.957], [4.327, 9.436, 18.142], [7.892, 6.78, 6.244], [8.597, 5.654, 7.188], [3.987, 2.076, 7.471], [8.492, 9.428, 6.006], [9.398, 5.43, 10.827], [1.848, 4.75, 12.032], [3.357, 6.744, 10.14], [8.855, 2.954, 10.935], [5.31, 1.259, 7.103], [0.48, 10.253, 5.447], [3.601, 2.049, 10.125], [3.064, 2.584, 8.669], [1.275, 10.46, 9.968], [4.363, 7.936, 12.251], [2.675, 5.5, 9.304], [2.986, 7.417, 11.607], [8.244, 4.385, 11.349], [2.507, 0.343, 19.782], [6.843, 3.546, 15.069], [2.539, 9.387, 23.692], [7.332, 9.003, 17.836], [7.789, 9.976, 19.802], [0.755, 5.487, 21.894], [9.537, 9.387, 23.69], [4.328, 9.412, 20.261], [2.373, 6.875, 21.411], [4.289, 9.061, 25.504], [9.452, 3.56, 19.765], [2.891, 2.954, 19.69], [9.436, 6.757, 17.22], [2.534, 1.414, 23.49], [7.595, 4.339, 19.985], [8.097, 6.364, 19.663], [7.773, 5.584, 21.846], [6.038, 4.135, 23.69], [4.243, 2.853, 21.682], [9.539, 4.139, 23.694], [6.008, 6.829, 21.393], [4.284, 7.847, 21.641], [4.288, 1.368, 25.444], [0.787, 6.62, 25.455], [4.29, 10.5, 23.974], [0.815, 0.316, 21.85], [7.788, 6.619, 25.45], [2.539, 4.139, 23.689], [5.665, 5.535, 19.899], [7.809, 0.324, 21.7], [4.229, 0.253, 21.843], [6.051, 1.664, 21.384], [0.791, 3.809, 25.503], [0.719, 8.567, 18.24], [6.038, 7.914, 25.08], [0.787, 10.502, 23.975], [7.607, 6.898, 17.803], [7.787, 3.809, 25.505], [4.362, 5.335, 21.872], [0.787, 9.062, 25.503], [9.536, 1.415, 23.493], [9.012, 2.888, 16.74], [0.933, 4.284, 19.513], [7.356, 6.07, 15.79], [10.788, 6.253, 19.633], [9.616, 1.882, 21.386], [9.661, 6.769, 21.199], [9.537, 7.915, 25.081], [9.539, 6.666, 23.496], [4.289, 6.619, 25.452], [6.037, 2.663, 25.08], [6.036, 1.414, 23.494], [0.788, 1.369, 25.446], [2.466, 1.606, 21.38], [7.786, 9.06, 25.504], [2.75, 5.348, 20.056], [6.036, 6.662, 23.496], [0.724, 8.058, 21.691], [9.538, 2.664, 25.079], [2.537, 7.916, 25.084], [7.763, 2.843, 21.489], [5.728, 0.824, 16.6], [0.788, 5.254, 23.981], [6.039, 9.385, 23.688], [4.289, 5.252, 23.979], [7.789, 1.368, 25.451], [0.774, 9.399, 20.13], [7.788, 5.251, 23.978], [2.537, 6.666, 23.499], [2.538, 2.664, 25.076], [7.789, 10.502, 23.977], [4.288, 3.81, 25.504], [0.873, 2.848, 21.299], [2.872, 1.533, 17.832], [4.24, 4.346, 18.174], [0.528, 4.641, 12.939], [6.351, 8.5, 20.37], [5.715, 9.645, 16.98], [7.996, 4.384, 16.056], [0.773, 2.41, 18.307], [9.246, 8.646, 20.322], [1.073, 7.236, 15.74], [5.853, 3.141, 19.878], [5.858, 5.078, 13.279], [4.275, 4.198, 20.309], [0.769, 6.918, 17.39], [4.113, 5.428, 15.508], [2.821, 6.909, 17.685], [5.427, 8.831, 15.494], [7.473, 4.646, 17.869], [2.81, 3.445, 12.265], [7.94, 1.177, 18.586], [1.091, 5.029, 17.645], [5.846, 0.395, 19.877], [9.921, 0.626, 19.762], [4.156, 5.866, 17.182], [5.565, 6.913, 17.552], [9.612, 1.606, 17.911], [10.063, 0.324, 16.891], [2.555, 8.372, 20.066]]}, "run_times": ["melt and quench of 2 cells with the learned potential PET-MAD, 64 runs (172 atoms): 2,232 to 5,396 s each on 4 vCPUs (AMD EPYC, Intel Xeon).", "r²SCAN relaxation, 128 runs (172 atoms): 120 to 1,000 s each on 16 vCPUs (AMD EPYC, Intel Xeon).", "HSE06 single point, 4 runs (172 atoms): 479 to 562 s each on 16 vCPUs (AMD EPYC)."]}